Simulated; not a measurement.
{"film": "amorphous Sn–Zn oxide (Sn:Zn = 1:2)", "defect": "an oxygen vacancy", "series": "Oxygen vacancies in amorphous Sn–Zn oxide (Sn:Zn = 1:2), from site to site", "method": "Plane-wave PAW DFT in our DFT code, at the one k-point (¼, ¼, ¼) and at the film's own fixed lattice. r²SCAN found the structures, with the middle of a smooth cutoff at 330 eV in the searches and then at 540 eV. HSE06, DD-PBE0 and HISS are single points at those structures, at 510 eV. DD-PBE0 has 1/ε∞ = 0.269 of exact exchange, by the film's calculated ε∞, and HISS is a double range-separated hybrid. An even number of electrons was relaxed without spin, and then tested for a lower magnetic state in r²SCAN, but in the hybrids only at saddles with a narrow gap. \"HSE06, relaxed\" is no single point, but has each structure converged again in HSE06. At each charge DFT relaxed starting structures about the site, and for a full shell that stayed there a learned potential proposed more. The lowest form at the site was taken, which needn't be the lowest in the cell. Where hops were searched, it then settled, step by step, into any lower minimum that it reaches with its electrons kept, either over less than 0.2 eV or, if that minimum is no hop away, by a way no higher than its lowest hop. Values are for the settled form unless they say otherwise. A vacancy lies at that O site of the perfect film which is left over when all O are matched to those by the least movement, so it can move while trapped electrons stay on some of the same metals. An ionised one often settles at another site, and its main level then includes that move. Annealing, which wasn't done, would let an ionised one find lower sites and the glass close up further about it, and so raise its levels. Where no other start held two electrons, some moved metals or an O by 1 to 3 Å to make room for them, and how fast such a form arises is unknown. A formation energy has the Fermi level at the conduction edge, counts O from ½O₂ and H from ½H₂ at rest, and has Kumagai and Oba's correction for a charge's images. A level (q/q′) is the Fermi level at which those charges tie. Levels are counted from the same method's conduction edge in the perfect cell, with its atoms at rest, so a negative one is in the gap and a positive one in the band. That edge is at Γ, from a 2×2×2 mesh. Electrons that spread over more than a quarter of the atoms are the band's, and give no value. Atoms' shares and charges, lengths and harmonic wavenumbers are r²SCAN's. A free energy adds the ideal gas and three modes for each atom that comes or goes, and no other change in the film's vibrations or edges. To see whether the glass itself had relaxed, each full shell's form was undone, with any missing O put back in the best of up to 25 holes. A form one hop away wasn't, and may include such a gain. It's the end of one of the lowest few hops, and others may end lower. A metal counts as bonded to O and to H within 2.6 and 2.35 Å for Sn and 2.5 and 2.25 Å for Zn. A bond to O is broken or made if it passes that by 0.15 Å on both sides. Coordinates are in Å from the O, the vacant site, the H or the middle of two H.", "film's_making": "The film is modelled by 6 cubic and periodic cells of 154 atoms, with no surface and no hydrogen of their own. They're fully oxidised (Sn at +4, Zn at +2), so no cation dopes them, and they have no carriers. A learned potential cooled each from a melt, at 30 K/ps from 1,900 to 700 K, at no pressure. Its cations began mixed at random, and cells so small can't show whether they would separate. 1 more of this film's cells was dropped for beginning to crystallise. r²SCAN relaxed the cells to zero pressure, though a cube keeps a shear stress, mostly of 1 to 2 GPa, and aged them: it put a vacancy (neutral, and +2) or a proton at each O, or a hydride beside each metal atom, relaxed, undid that and relaxed again, and kept forms that were over 0.04 eV lower with no O–O or metal–metal bond. A wider search can still find lower ones. A sputtered or ALD film isn't made so, and its structure may differ.", "known_errors": "A random sample of defects was repeated, across some tens of amorphous oxides of In or Sn with various other cations. At the same structures, 34 r²SCAN levels differed in VASP by 0.03 eV, and 70 formation energies by 0.05 (root mean squares; 2 and 4% of the gap). From each method's conduction edge, 136 levels lay on average 0.53 eV higher in r²SCAN than in the RPA with G₀W₀'s edge, and 0.38 higher in HSE06 (20 and 14% of G₀W₀'s gap). DD-PBE0's and HISS's differed from the RPA's by 2 and 4% of it (root mean squares), though their gaps are 19 and 23% wider. None of those was a one-electron level, or that of a hydroxyl's own search. The following tests are of the same methods in amorphous In–Ga–Zn oxides, and not in this film. At 34 sites r²SCAN's search was repeated with twice the effort and another seed. Of their 60 forms, 49 kept their energy within 0.05 eV. Seven came out lower, by up to 0.4 eV (about 30% of r²SCAN's gap), and four higher, by up to 0.75. Forms in five compositions were relaxed again in cells eight times as large, in r²SCAN at the lower cutoff and with no new search. Some bare vacancies then gave their electrons to the band, and fell by 0.4 to 1.5 eV (30% of r²SCAN's gap or more), so the small cell can hold forms that a film wouldn't. They were all three neutral ones whose filled level lay within 0.3 eV of the conduction edge, three of 13 from there to 0.7, and seven of nine at +1 within 0.6, but none of 13 deeper forms. With electrons kept at the defect, 39 levels moved by 0.05 eV (root mean square; 4% of that gap), and 81 formation energies by 0.06, but 20 others, in which more than five atoms move over 0.5 Å, by 0.18 (15%). Where the ionised vacancy barely stays at its site, how far it settles depends on the search. ", "lab_check": "Nothing that this method gives for defects in this film has been checked against measurements. Against six measured amorphous oxides with Sn or Mg, HSE06's gaps were on average 31% too narrow, and HISS's and DD-PBE0's 12 and 15% off (root mean squares). What follows is of the same method in oxides of In, Ga and Zn alone. We found no measured thermodynamic level or formation energy of this defect in an amorphous film, so those and their trends with composition are unchecked. In crystalline ZnO, each method makes the vacancy deep, with no stable +1 charge, as is observed. Its filled level's depth there was 32% (1.0 eV) less than its absorption peak's energy in HSE06, which misses our bar of 0.8 eV, and 9 to 11% less in DD-PBE0 and HISS. With no bar set, 53 neutral vacancies' filled levels in amorphous InGaZnO₄ were compared with the mean optical depths of states in two sorts of transistor, which were put down to vacancies only by comparison with DFT. On average HSE06's were 17 and 31% too shallow, DD-PBE0's 36 and 13% too deep, and HISS's within 15%. HSE06's gap of amorphous InGaZnO₄ is 21% under measured ones, and DD-PBE0's and HISS's are 8 to 9% over.", "cell": {"atoms": "Sn22 Zn44 O88", "side_Å": 12.36, "film's_density_g/cm³": 5.98}, "site": "cell 1, site 134 (Sn2Zn2), an O that was chosen at random, apart from its cell's others", "that_O_in_the_perfect_film": {"its_metals_(and_how_many_O_each_has)": "Zn at 1.95 Å (5 O), Sn at 2.00 Å (5 O), Sn at 2.12 Å (6 O), Zn at 2.46 Å (5 O)", "Bader_charge_e": -1.3, "electron's_potential_energy_over_the_mean_at_O_eV": -0.25, "atoms_within_3.5_Å_xyz": "O 0.00 0.00 0.00; Zn -1.03 1.54 -0.64; Sn -0.40 -1.91 0.46; Sn 1.89 -0.12 -0.96; Zn 1.12 1.41 1.67; O 1.63 -1.98 -0.07; O 0.96 1.49 -1.91; O -0.55 2.39 1.35; O -2.30 -1.35 0.98; O 2.72 1.10 0.42; O 1.71 -0.19 2.68; O 1.25 -0.96 -2.79; O -2.80 1.01 -1.23; O -0.99 -2.85 -1.19; Zn -3.05 -1.03 -0.77"}, "cell's_gap_eV": {"r²SCAN": 1.38, "HSE06": 2.49, "DD-PBE0": 3.38, "HISS": 3.44, "HSE06, relaxed": 2.54}, "calculated_static_permittivity_in_the_correction": 14.5, "charges": [{"charge": "+2", "starting_structures": "28, of which 2 went to another place or bonding", "film's_change": {"furthest_move": "Zn by 0.86 Å", "move_over_0.5_Å": "5 Zn, 1 Sn and 3 O", "bonds_broken": "6 Zn–O", "bonds_made": "3 Sn–O and 6 Zn–O"}, "atoms_within_3.5_Å_xyz": "O 1.10 -1.57 0.14; Sn 1.96 -0.15 -0.93; O 0.83 1.38 -1.72; Zn -1.18 1.62 -1.46; Zn 1.21 1.48 1.75; O -0.50 2.29 1.36; Sn -0.51 -2.70 0.52; O -2.09 -1.51 1.17; O 2.70 1.09 0.44; O -2.78 0.92 -0.85; O 1.24 -0.97 -2.76; Zn -2.94 -1.04 -0.68; O 1.77 -0.15 2.71; O -1.17 -2.78 -1.35", "formation_energy_eV": {"r²SCAN": 3.02, "HSE06": 3.35, "DD-PBE0": 4.17, "HISS": 4.63, "HSE06, relaxed": 3.43}, "of_which_the_images'_correction_in_r²SCAN_eV": 0.26}, {"charge": "+1", "starting_structures": "5, of which 2 gave electrons to the conduction band", "trapped_electrons": {"of_the_highest_filled_level": "Sn with 4 O has 28% (and gains 0.57 e), Zn with 4 O has 4% (and gains 0.06 e)", "closest_of_those_metals": "Sn–Zn at 3.66 Å, against 3.67 in the perfect film"}, "film's_change": {"furthest_move": "O by 0.35 Å"}, "trapped_electrons'_Kohn–Sham_level_eV": {"r²SCAN": -0.92, "HSE06": -1.57, "DD-PBE0": -2.39, "HISS": -2.2, "HSE06, relaxed": -1.49}, "formation_energy_eV": {"r²SCAN": 3.82, "HSE06": 3.9, "DD-PBE0": 4.34, "HISS": 4.78, "HSE06, relaxed": 3.94}, "of_which_the_images'_correction_in_r²SCAN_eV": 0.11}, {"charge": "0", "starting_structures": "34, of which 6 gave electrons to the conduction band", "trapped_electrons": {"of_the_highest_filled_level": "Sn with 4 O has 26% (and gains 0.98 e), Zn with 4 O has 5% (and gains 0.09 e)", "closest_of_those_metals": "Sn–Zn at 3.31 Å, against 3.67 in the perfect film"}, "film's_change": {"furthest_move": "Sn by 0.41 Å"}, "atoms_within_3.5_Å_xyz": "Sn -0.47 -1.50 0.48; Zn -1.02 1.55 -0.70; Sn 2.07 -0.16 -1.00; O 0.81 1.32 -1.73; Zn 1.19 1.46 1.69; O 1.71 -1.89 -0.06; O -0.52 2.30 1.23; O 2.72 1.08 0.43; O -2.49 -1.18 1.08; O -0.99 -2.80 -1.06; O 1.69 -0.19 2.66; O -2.77 0.99 -1.24; O 1.31 -0.99 -2.79; Zn -3.11 -1.07 -0.74; O -0.13 -2.76 2.10", "trapped_electrons'_Kohn–Sham_level_eV": {"r²SCAN": -0.78, "HSE06": -1.41, "DD-PBE0": -2.22, "HISS": -1.97, "HSE06, relaxed": -1.44}, "formation_energy_eV": {"r²SCAN": 3.36, "HSE06": 3.18, "DD-PBE0": 3.24, "HISS": 3.7, "HSE06, relaxed": 3.18}, "a_lower_form_one_hop_away": {"hop": "the vacancy moves", "barrier_in_r²SCAN_eV": 1.2, "formation_energy_eV": {"r²SCAN": 3.28, "HSE06": 3.08, "DD-PBE0": 3.12, "HISS": 3.42, "HSE06, relaxed": 3.07}}}], "level_(+2/0)_from_the_conduction_edge_eV": {"r²SCAN": 0.17, "HSE06": -0.09, "DD-PBE0": -0.47, "HISS": -0.47, "HSE06, relaxed": -0.12}, "that_level_with_the_lower_forms_one_hop_away_eV": {"r²SCAN": 0.13, "HSE06": -0.14, "DD-PBE0": -0.53, "HISS": -0.6, "HSE06, relaxed": -0.18}, "stable_charge_at_the_conduction_edge,_before_any_hop": {"r²SCAN": "+2", "HSE06": "0", "DD-PBE0": "0", "HISS": "0", "HSE06, relaxed": "0"}, "those_methods_agree_on_it": false, "levels_with_every_charge_at_the_chosen_site_eV": {"(+2/+1)": {"r²SCAN": 0.81, "HSE06": 0.55, "DD-PBE0": 0.17, "HISS": 0.15, "HSE06, relaxed": 0.51}, "(+1/0)": {"r²SCAN": -0.46, "HSE06": -0.72, "DD-PBE0": -1.1, "HISS": -1.08, "HSE06, relaxed": -0.76}}, "correlation_energy_U_there,_the_second_electron's_level_less_the_first's_eV": {"r²SCAN": -1.27, "HSE06": -1.28, "DD-PBE0": -1.27, "HISS": -1.23, "HSE06, relaxed": -1.27}, "notes": ["At charge +2, the film doesn't go back once the defect is undone, but in r²SCAN stays 0.11 eV over where it began."], "note_on_the_runs": "A run of rough relaxations has up to four, with the time of all and the steps of the longest.", "run_times": ["rough r²SCAN relaxations of a search, in our DFT code, 37 runs (153 to 154 atoms): 56 to 1,421 s each on 4 vCPUs (AMD EPYC, Intel Xeon).", "relaxations with a learned potential, and not DFT, 2 runs (153 atoms): 7 to 8 s each on one shared H100.", "r²SCAN relaxation and single point, in our DFT code, 5 runs (153 to 154 atoms): 152 to 404 s each on 8 vCPUs (AMD EPYC, Intel Xeon).", "single points in HSE06, DD-PBE0, HISS, with the search for lower states, in our DFT code, 4 runs (153 to 154 atoms): 38 to 121 s each on one H100.", "HSE06 relaxation and single point, in our DFT code, 4 runs (153 to 154 atoms): 20 to 49 s each on one H100.", "the molecule O₂ in each method, in our DFT code (2 atoms): 188 s on 8 vCPUs (Intel Xeon).", "r²SCAN force constants by finite differences, in our DFT code (154 atoms): 184 s on 8 vCPUs (AMD EPYC).", "single points in r²SCAN, HSE06, DD-PBE0, HISS, with the search for lower states, in our DFT code (154 atoms): 136 s on one H100.", "single points in HSE06, with the search for lower states, in our DFT code (154 atoms): 33 s on one H100."]}